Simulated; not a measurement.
{"formula": "Rb2Ga2P2S9", "space_group": "Pmn2_1", "property": "refractive index and optical absorption", "method": {"name": "r²SCAN+rVV10 by independent particles, moved to HSE06's gap, without excitons, local fields, phonons or spin–orbit coupling", "program": "dft", "known_error": "In our tests on 54 crystals with direct gaps over 1.2 eV, it missed the refractive index measured below the gap by 3% on average, while Abbe numbers were about a quarter too high, and absorption near the edge was often only half the measured."}, "notes": ["The onsets share the error of HSE06's gap. In our tests on 150 semiconductors to which it gave 1 to 4 eV, HSE06 missed the measured gap by 0.3 eV on average, and was up to about 1 eV too narrow in ionic ones.", "Coordinates of k are in the reciprocal axes of the conventional cell.", "The remaining notes are on the crystal's structure and ground state.", "The gap in r²SCAN+rVV10 is typically 20 to 30% too narrow, by our tests."], "structure": {"cell": {"a": 7.06, "b": 11.841, "c": 9.64}, "sites": [["Rb", "2a", 0, 0.0988, 0], ["Rb", "2a", 0, 0.6135, 0.3413], ["Ga", "4b", 0.2422, 0.2967, 0.3019], ["P", "2a", 0, 0.0563, 0.4227], ["P", "2a", 0, 0.3125, 0.6179], ["S", "2a", 0, 0.1328, 0.6222], ["S", "2a", 0, 0.3468, 0.8176], ["S", "2a", 0, 0.3587, 0.1744], ["S", "2a", 0, 0.6486, 0.6898], ["S", "2a", 0, 0.8945, 0.468], ["S", "4b", 0.242, 0.1005, 0.3171], ["S", "4b", 0.2422, 0.3718, 0.5238]], "relaxed_in": "r²SCAN+rVV10", "starting_structure": "a measured one from the Crystallography Open Database"}, "values": {"refractive_index_at_long_wavelengths": 2.09, "electronic_permittivity": 4.36, "refractive_index_at_589_nm": 2.17, "refractive_index_at_589_nm_by_polarisation": {"along a": 2.13, "along b": 2.18, "along c": 2.19}, "birefringence_at_long_wavelengths": 0.046, "birefringence_at_589_nm": 0.057, "abbe_number": 19, "onset_of_direct_absorption_at_1_per_μm_eV": 4.0, "onset_above_band_gap_eV": 0.34, "onset_of_direct_absorption_at_10_per_μm_eV": 4.36, "direct_absorption_at_589_nm_per_μm": 0, "efficiency_of_an_ideal_solar_cell_0.5_μm_thick_by_direct_absorption_percent": 0.2}, "ground_state": {"method": "r²SCAN+rVV10", "program": "dft", "energy_above_hull_meV_per_atom": 0, "magnetic_order": "none"}, "notes_on_the_results": {"notes": ["Every transition is moved up by 0.75 eV, which makes the least direct gap 3.66 eV, as in HSE06. That is also its band gap.", "The transition across r²SCAN+rVV10's least direct gap, at the zone-boundary point k = (0, 0.5, 0), is weak: its Kane energy 2|p|²/m is 0.01 eV, as a mean over polarisations (0.00 along a, 0.00 along b and 0.04 along c). The first transition at that point whose mean Kane energy is 1 eV or more lies 1.02 eV higher.", "Direct absorption that is under 1 per μm, but can still matter in a thick piece, begins at the least direct gap of 3.66 eV.", "Some polarisation reaches 1 per μm at 3.90 eV, and at 4.28 eV all of them do, a spread of 0.39 eV. By axis, it is first reached at 4.28 eV along a, 3.92 eV along b and 3.90 eV along c.", "Up to 11 eV, the mean ε₂, smoothed, has peaks of 7.1 at 5.9 eV and 6.7 at 8.4 eV."]}, "run_times": {"this_property": ["HSE06 single point with band energies (30 atoms, 12 k-points, bands at 6 k-points): 38 s on 32 vCPUs (AMD EPYC).", "r²SCAN+rVV10 single point with independent-particle optics, 2 runs (30 atoms, 24 k-points): 45 s (1 k-point for the optics, 62 empty bands) and 7.4 min (144 empty bands) on 16 vCPUs (AMD EPYC).", "Together these used 2.5 vCPU-hours."]}}